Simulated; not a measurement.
{"formula": "LiErS2", "space_group": "R-3m", "property": "lattice thermal conductivity", "of": {"temperature_K": 600}, "method": {"name": "the phonons' Boltzmann equation with three-phonon, four-phonon and isotope scattering, and wave-like tunnelling between branches, on forces from r²SCAN", "program": "Our DFT code, phono3py 4.13 and FourPhonon 1.3, with our own scripts for the force constants", "known_error": "In our tests near 300 K, some in PBEsol, crystals that were too anharmonic for this method or had imaginary modes came out at 0.3 to 4 times the measured value."}, "notes": ["The crystal is taken as perfectly ordered, and any mixing of its elements on one kind of site, as in a solid solution, would usually lower the conductivity, and greatly if their masses differ widely.", "Wavevectors q are in the reciprocal axes of the conventional cell.", "Our tests of these vibrations against measurement had no crystal with a partly filled 4f shell in the core.", "The remaining notes are on the crystal's structure and ground state.", "Er is calculated as trivalent, with its 4f electrons held in the core, so their moment and levels are left out. Its PAW file is pslibrary's, regenerated with an added f projector that was set by agreement with VASP.", "The gap in r²SCAN is usually too narrow, but the 4f levels that are left out, above all Pr's and Tb's, can really lie inside a wide gap, and make the real one narrower still."], "caution": "Some of these results are doubtful; see the notes after them.", "values": {"conductivity_W_per_m_K": null}, "structure": {"cell": {"a": 3.865, "c": 18.463}, "sites": [["Li", "3a", 0, 0, 0], ["Er", "3b", 0, 0, 0.5], ["S", "6c", 0, 0, 0.2493]], "relaxed_in": "r²SCAN", "starting_structure": "a calculated one from the Materials Project"}, "ground_state": {"method": "r²SCAN", "program": "our DFT code", "energy_above_hull_meV_per_atom": 0, "magnetic_order_without_4f_moments": "none"}, "notes_on_the_results": {"notes": ["The conductivity isn't settled, since at 600 K the calculated widths of its phonons are on average 30.5% of their frequencies, counting none as over 100%, and we trust this perturbation theory only up to 8%. Without four-phonon scattering, whose calculated rates are unsure once they are so high, the mean width would be 6.9%. The fitted force constants give no imaginary phonon.", "The solution itself came to 1.13 W/(m K), as a mean over directions. That and the figures below may be far off, and count as no values. In our tests, crystals that were too anharmonic mostly came out at 0.4 to 0.9 times their measured conductivities, but CuI at 4 times. The force constants were fitted to the forces in 108 randomly displaced supercells, with Born charges found by perturbation theory in our DFT code with r²SCAN.", "By direction, the solution came to 1.36 W/(m K) in the plane of a and b, and 0.68 along c.", "The heat capacity is 2.04 MJ/(m³ K). In displacements as large as classical thermal motion's, the cubic forces are 28% of the harmonic ones. The strongest bonds set that figure, which says little of a loosely held atom. Over all the modes, most of which carry little heat, the phonons' widths are on average 30.5% of their frequencies, and would be 6.9% without four-phonon scattering. Four-phonon collisions make 28% of the scattering of those that carry the heat.", "Half of the heat is carried by phonons below 66 cm⁻¹, and nine tenths below 126, in a spectrum that reaches 364. Half is carried by free paths of over 5.3 nm, in modes that hold 1.8% of the heat capacity. Half is carried by phonons that are faster than 2.4 km/s, and half by those that live longer than 2.1 ps. These medians follow whichever modes still carry the heat, so more scattering can raise them. Those figures are of the mean over directions. In the worst one, half of the heat is carried by modes that hold 0.16% of the heat capacity, and the carriers' velocities have a median component that way of 1.9 km/s, and their lifetimes a median of 4.2 ps. In the best, those are 1.2%, 1.9 km/s and 2.0 ps.", "By frequency, in steps of 50 cm⁻¹ from zero, the shares of the heat are 36, 46, 9, 1, 3 and 4%, with 2% above 300. By branch, counted from the lowest at each wavevector, the first 6 carry 10, 42, 39, 0, 0 and 0%, and the other 6 together 8%.", "These are the 8 modes with the largest shares of the heat on this mesh of 3,249 wavevectors, each with its number of equivalent wavevectors, its frequency, speed and lifetime, and their joint share: branch 3 at q = (1/19, 0, 0), ×6, 26 cm⁻¹, 5.0 km/s, 13 ps, 5.8%; branch 2 at q = (1/19, 0, 0), ×6, 16 cm⁻¹, 3.0 km/s, 19 ps, 3.0%; branch 2 at q = (1/19, 0, 1/3), ×6, 22 cm⁻¹, 2.6 km/s, 22 ps, 2.7%; branch 3 at q = (0, 0, 1/3), ×2, 24 cm⁻¹, 3.9 km/s, 22 ps, 2.6%; branch 2 at q = (0, 1/19, 1/3), ×6, 22 cm⁻¹, 2.8 km/s, 13 ps, 1.7%; branch 2 at q = (1/19, 1/19, 2/3), ×12, 40 cm⁻¹, 2.4 km/s, 11 ps, 1.4%; branch 1 at q = (1/19, 0, 1/3), ×6, 22 cm⁻¹, 2.7 km/s, 11 ps, 1.4%; branch 3 at q = (2/19, 1/19, 0), ×12, 66 cm⁻¹, 4.2 km/s, 3.1 ps, 1.4%. The modes nearest Γ also stand for the longer waves that the mesh misses, so their shares, and those of the lowest frequencies, depend on the mesh. The four-phonon rates are sampled at random, so the lifetime and share of a mode that is scattered mostly that way can be far off.", "It would be 43% higher without four-phonon scattering, the same with one isotope of each element, and 1% lower by relaxation times, which treat every collision as resisting the flow. Tunnelling between modes gives 21% of it, or 0.23 W/(m K), which is left out of the shares of the heat above. Our own correction for the longest sound waves, which phono3py's mesh samples poorly, gives 7% of the conductivity. In grains of 100 nm, whose walls scatter every phonon, it is 1.02 W/(m K), or 90% as much. That includes 0.23 W/(m K) of tunnelling, which was calculated again with the walls' scattering added to the modes' widths. Of the heat in those grains, tunnelling aside, half is carried below 70 cm⁻¹ and nine tenths below 179, and the lowest three branches carry 90%. With tunnelling, the conductivity within such a grain is 1.24 W/(m K) along a, 1.24 along b and 0.58 along c. Tunnelling isn't calculated again for the mean values without four-phonon scattering and with one isotope of each element, but is held at 0.23 W/(m K).", "By the fitted force constants, the lowest optical mode at Γ is 144 cm⁻¹, moving the atoms mostly perpendicular to c, with 78% of its kinetic energy on Li and 13% on Er; and the lowest mode of the waves that double the cell, at q = (0, 0, 3/2), is 37 cm⁻¹, moving the atoms mostly perpendicular to c, with 78% of its kinetic energy on Er and 22% on S. Under 40 cm⁻¹ the fit can be off by tens of cm⁻¹, and can hide a weak instability. A mode can be low because its atoms are heavy, so these shares needn't show which atom is held most loosely.", "At 600 K its phonons are strongly damped. Heat then also shifts their frequencies, which is left out, and can change the value by a third or more. The 4f levels of Er, which scatter phonons and hold heat in a real crystal, are left out.", "A separate calculation of its harmonic spectrum, by frozen waves, found no imaginary mode at its own wavevectors.", "The remaining notes are on the crystal's structure and ground state.", "Only estimates put some other structures of this formula higher, so one may still be lower. They rest partly on a stored DFT result in VASP's r²SCAN, shifted by a fit to the scale of our DFT code's r²SCAN, and partly on a structure that a learned potential relaxed, and DFT didn't."]}, "run_times": {"this_property": ["Drawing of randomly displaced supercells: 1 s on 4 vCPUs (AMD EPYC).", "Our DFT code, r²SCAN single point, 14 runs: from 9 s (32 atoms, 18 k-points) to 16 s (32 atoms, 24 k-points) on 16 vCPUs (AMD EPYC), summing to 2.7 min.", "Our DFT code, r²SCAN single point, 98 runs: from 11 s (16 atoms, 3×3×3 k-mesh) to 32 s (28 atoms, 18 k-points) on 4 vCPUs (AMD EPYC), summing to 28 min.", "Our DFT code, r²SCAN DFPT permittivity and Born charges with their ground state (4 atoms, 108 k-points, 864-point k-mesh for the field's response in a reduced basis, 1,176-point k-mesh for the sum of the electric susceptibility): 2.5 min on 4 vCPUs (Intel Xeon Platinum 8488C).", "phono3py and FourPhonon, phonon Boltzmann transport with three-phonon scattering and randomly sampled four-phonon processes, after a fit of force constants to given forces (4 atoms, 3,249 three-phonon q-points): 2.2 min on 16 vCPUs (AMD EPYC).", "Together these used 3.4 vCPU-hours."]}}